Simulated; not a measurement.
{"formula": "Na3Li3CoBr8", "space_group": "R-3m", "property": "Bader charges", "method": {"name": "r²SCAN+U+rVV10 (U = 2.3 eV on Co), with Bader's analysis of the density", "program": "our DFT code", "known_error": "In our tests on over 100 crystals, our DFT code's and VASP's mean charges of an element differed by 0.01 e in the median, and by about 0.3 e at most, in perchlorates, where our DFT code's match a calculation with all the electrons."}, "notes": ["Sites are numbered by element in the order of the structure's list, and are given only where an element's atoms differ by 0.05 e or more.", "A Bader charge is not an oxidation state: in a salt it's usually smaller, and in an alloy it also counts how the atoms share the space.", "Our own script averages the atoms' charges, and gives any maximum of the density on a bond between two like atoms of a non-metal or metalloid to those atoms.", "The remaining notes are on the crystal's structure and ground state.", "In our tests on five chlorides and bromides, the gap in r²SCAN with a U was up to 1.5 eV too narrow.", "r²SCAN+U+rVV10 can choose the wrong magnetic order, or give one to a crystal that really has none."], "values": {"mean_charges_e": {"Na": 0.87, "Li": 0.91, "Co": 1.15, "Br": -0.81}, "charges_of_unlike_sites_e": {"Br1": -0.89, "Br2": -0.79}, "mean_basin_volumes_Å3": {"Na": 9.2, "Li": 3.9, "Co": 11.9, "Br": 37.8}}, "structure": {"cell": {"a": 7.865, "c": 19.96}, "sites": [["Na", "9d", 0.5, 0, 0.5], ["Li", "9e", 0.5, 0, 0], ["Co", "3a", 0, 0, 0], ["Br", "6c", 0, 0, 0.2563], ["Br", "18h", 0.161, 0.839, 0.0735]], "relaxed_in": "r²SCAN+U+rVV10 (U = 2.3 eV on Co)", "starting_structure": "a calculated one from the Alexandria database"}, "ground_state": {"method": "r²SCAN+U+rVV10", "program": "our DFT code", "energy_above_hull_meV_per_atom": 14, "magnetic_order": "antiferromagnetic"}, "notes_on_the_results": {"notes": ["The remaining notes are on the crystal's structure and ground state.", "The spins lie 7.9 Å or more apart and hardly couple, so they would be paramagnetic at all but the lowest temperatures."]}, "run_times": {"this_property": ["Our DFT code, r²SCAN+U+rVV10 single point with Bader charges (30 atoms, 64 k-points, spin-polarised): 31 s on 16 vCPUs (AMD EPYC)."]}}